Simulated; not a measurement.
{"formula": "RbIrCdH6", "space_group": "P312", "property": "refractive index and optical absorption", "method": {"name": "r²SCAN with spin–orbit coupling, by independent particles, with the shift that would give HSE06's gap without the coupling, and without excitons, local fields or phonons", "program": "dft", "known_error": "In our tests it missed 15 measured gaps of compounds of Tl, Pb or Bi by 0.4 eV on average, mostly too low, and eight refractive indices were 4% too high."}, "notes": ["Each transition is smeared by 0.1 eV, which limits how well an onset is placed.", "If this gap lies between the filled and the empty d levels of Ir, excitations within that shell can absorb light far below it.", "The onsets share the error of HSE06's gap. In our tests on nine compounds of Pd, Pt or Ir without moments, none an oxide, fluoride or chloride, HSE06 missed the measured gap by 0.3 eV on average, either way.", "The remaining notes are on the crystal's structure and ground state.", "The gap in r²SCAN is typically 20 to 30% too narrow, by our tests.", "With spin–orbit coupling a gap in r²SCAN is usually too narrow, so it needn't be nearer the real one than the gap without."], "structure": {"cell": {"a": 4.903, "c": 6.117}, "sites": [["Rb", "1a", 0, 0, 0], ["Ir", "1d", "1/3", "2/3", 0.5], ["Cd", "1f", "2/3", "1/3", 0.5], ["H", "6l", 0.0802, 0.3897, 0.3319]], "relaxed_in": "r²SCAN", "starting_structure": "a calculated one from the Alexandria database"}, "values": {"refractive_index_at_long_wavelengths": 1.9, "electronic_permittivity": 3.63, "refractive_index_at_589_nm": 1.95, "refractive_index_at_589_nm_by_polarisation": {"across c": 2.01, "along c": 1.84}, "birefringence_at_long_wavelengths": 0.141, "birefringence_at_589_nm": 0.165, "abbe_number": 25, "onset_of_direct_absorption_at_1_per_μm_eV": 3.99, "onset_above_band_gap_eV": 0.34, "onset_of_direct_absorption_at_10_per_μm_eV": 4.94, "direct_absorption_at_589_nm_per_μm": 0, "efficiency_of_an_ideal_solar_cell_0.5_μm_thick_by_direct_absorption_percent": 0.0}, "ground_state": {"method": "r²SCAN", "program": "dft", "energy_above_hull_meV_per_atom": 0, "magnetic_order": "none"}, "notes_on_the_results": {"notes": ["Every transition is moved up by 0.94 eV, which without the coupling would make the least direct gap 4.28 eV, as in HSE06. The coupling narrows r²SCAN's least direct gap by 0.34 eV, to 2.99 eV, which the shift makes 3.93 eV. It narrows r²SCAN's band gap by 0.21 eV, and the same change turns the 3.86 eV in HSE06 into 3.65 eV.", "Some polarisation reaches 1 per μm at 3.96 eV, and at 4.77 eV all of them do, a spread of 0.82 eV. By axis, it is first reached at 3.96 eV across c and 4.77 eV along c.", "Up to 11 eV, the mean ε₂, smoothed by 0.1 eV, has a peak of 5.9 at 7.3 eV.", "Without the coupling, by the same functional and shift, absorption would reach 1 per μm at 4.28 eV, which is 0.42 eV above its band gap of 3.86 eV; the spread between polarisations would be 0.59 eV; the index at 589 nm would be 1.96; the Abbe number would be 25.5; a film's efficiency would be 0.0%."]}, "run_times": {"this_property": ["r²SCAN single point (9 atoms, 81 k-points): 7 s on 4 vCPUs (Intel Xeon).", "HSE06 single point with band energies (9 atoms, 48 k-points, bands at 5 k-points): 8 s on 16 vCPUs (AMD EPYC).", "r²SCAN+SOC single point with band energies (9 atoms, 81 k-points, with a search for the band edges over many further k-points): 9 s on 16 vCPUs (Intel Xeon).", "r²SCAN+SOC single point with independent-particle optics (9 atoms, 180 k-points, 22,500-point k-mesh for the optics, 118 bands): 9.0 min on 16 vCPUs (Intel Xeon).", "r²SCAN single point with independent-particle optics (9 atoms, 180 k-points, 22,500-point k-mesh for the optics, 59 bands): 4.0 min on 16 vCPUs (Intel Xeon).", "r²SCAN single point with independent-particle optics (9 atoms, 150 k-points, 75-point k-mesh for the optics, 59 bands, k·p interpolation between the k-points): 31 s on 4 vCPUs (Intel Xeon).", "Together these used 3.6 vCPU-hours."]}}